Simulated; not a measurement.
{"formula": "TlAgZrCl6", "space_group": "P-31c", "property": "electric field gradients and quadrupole couplings", "method": {"name": "r²SCAN+rVV10", "program": "dft", "known_error": "In our tests on 74 crystals, 83 quadrupole couplings of various elements lay typically 10% from the measured ones, and within 25% four times in five, though small ones can be far off."}, "notes": ["The gradients are for atoms at rest. Vzz is the tensor's principal value of largest size. A coupling is the size of eQVzz/h, for the isotope's tabulated quadrupole moment Q (Stone, IAEA, INDC(NDS)-0833, 2021).", "Spin–orbit coupling is left out, which can move the gradients at and beside Tl. In our tests it moved some heavy elements' by next to nothing, and Bi's in Bi₂Se₃ by over half.", "We haven't compared a gradient at Tl with measurement, so the known error doesn't cover it.", "The remaining notes are on the crystal's structure and ground state.", "r²SCAN+rVV10 puts Cu's and Ag's filled d levels too high, so such a compound's gap is typically 1 to 2 eV too narrow, and can close."], "values": {"sites": {"Tl": {"Vzz_1e21_V_per_m2": 0.6, "asymmetry": 0.0}, "Ag": {"Vzz_1e21_V_per_m2": 1.15, "asymmetry": 0.0}, "Zr": {"Vzz_1e21_V_per_m2": -0.81, "asymmetry": 0.0, "isotope": "91Zr", "quadrupole_coupling_size_MHz": 3.43, "highest_NQR_line_MHz": 1.03}, "Cl": {"Vzz_1e21_V_per_m2": 5.1, "asymmetry": 0.79, "Vzz_axis": "towards a neighbouring Zr", "isotope": "35Cl", "quadrupole_coupling_size_MHz": 10.1, "highest_NQR_line_MHz": 5.53}}}, "structure": {"cell": {"a": 6.896, "c": 12.786}, "sites": [["Tl", "2b", 0, 0, 0], ["Ag", "2c", "1/3", "2/3", 0.25], ["Zr", "2d", "2/3", "1/3", 0.25], ["Cl", "12i", 0.0281, 0.3909, 0.6364]], "relaxed_in": "r²SCAN+rVV10", "starting_structure": "a calculated one from the Alexandria database"}, "ground_state": {"method": "r²SCAN+rVV10", "program": "dft", "energy_above_hull_meV_per_atom": 42, "magnetic_order": "none"}, "notes_on_the_results": {"notes": ["By Löwdin's projections, Cl's p orbital along the axis of Vzz holds 1.74 electrons, and the two across it 1.85 each on average. These counts move charge from anions to cations, so they compare only between sites with like neighbours, and to about 0.03 electron. In our tests an imbalance of under 0.2 electron followed the gradient poorly."]}, "run_times": {"this_property": ["r²SCAN+rVV10 single point with electric field gradients (18 atoms, 75 k-points): 63 s on 4 vCPUs (Intel Xeon).", "r²SCAN+rVV10 single point (18 atoms, 75 k-points): 76 s on 4 vCPUs (Intel Xeon).", "Together these used 9.3 vCPU-minutes."]}}